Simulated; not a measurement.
{"formula": "Sr2Rh12Ge7", "space_group": "P-6", "property": "electric field gradients and quadrupole couplings", "method": {"name": "r²SCAN", "program": "dft", "known_error": "In our tests on 74 crystals, 83 quadrupole couplings of various elements lay typically 10% from the measured ones, and within 25% four times in five, though small ones can be far off."}, "notes": ["The gradients are for atoms at rest. Vzz is the tensor's principal value of largest size. A coupling is the size of eQVzz/h, for the isotope's tabulated quadrupole moment Q (Stone, IAEA, INDC(NDS)-0833, 2021). A site's number counts its element's sites in the structure's order."], "caution": "Some of these results are doubtful; see the notes after them.", "values": {"sites": {"Sr1": {"Vzz_1e21_V_per_m2": 1.64, "asymmetry": 0.0, "isotope": "87Sr", "quadrupole_coupling_size_MHz": 12.1, "highest_NQR_line_MHz": 2.01}, "Sr2": {"Vzz_1e21_V_per_m2": -1.67, "asymmetry": 0.0, "isotope": "87Sr", "quadrupole_coupling_size_MHz": 12.3, "highest_NQR_line_MHz": 2.05}, "Rh1": {"Vzz_1e21_V_per_m2": -6.34, "asymmetry": 0.02}, "Rh2": {"Vzz_1e21_V_per_m2": 3.48, "asymmetry": 0.39}, "Rh3": {"Vzz_1e21_V_per_m2": -4.42, "asymmetry": 0.43}, "Rh4": {"Vzz_1e21_V_per_m2": 3.74, "asymmetry": 0.87}, "Ge1": {"Vzz_1e21_V_per_m2": 6.98, "asymmetry": 0.0, "Vzz_axis": "along c", "isotope": "73Ge", "quadrupole_coupling_size_MHz": 33.1, "highest_NQR_line_MHz": 5.51}, "Ge2": {"Vzz_1e21_V_per_m2": 4.94, "asymmetry": 0.44, "Vzz_axis": "along c", "isotope": "73Ge", "quadrupole_coupling_size_MHz": 23.4, "highest_NQR_line_MHz": 3.84}, "Ge3": {"Vzz_1e21_V_per_m2": 3.35, "asymmetry": 0.87, "Vzz_axis": "at right angles to c", "isotope": "73Ge", "quadrupole_coupling_size_MHz": 15.9, "highest_NQR_line_MHz": 2.48}}}, "structure": {"cell": {"a": 9.898, "c": 3.954}, "sites": [["Sr", "1a", 0, 0, 0], ["Sr", "1d", "1/3", "2/3", 0.5], ["Rh", "3j", 0.1064, 0.3926, 0], ["Rh", "3j", 0.3915, 0.2098, 0], ["Rh", "3k", 0.0492, 0.7684, 0.5], ["Rh", "3k", 0.5443, 0.1099, 0.5], ["Ge", "1e", "2/3", "1/3", 0], ["Ge", "3j", 0.0644, 0.618, 0], ["Ge", "3k", 0.2695, 0.0414, 0.5]], "relaxed_in": "r²SCAN", "starting_structure": "a calculated one from the Alexandria database"}, "ground_state": {"method": "r²SCAN", "program": "dft", "energy_above_hull_meV_per_atom": 0, "magnetic_order": "none"}, "notes_on_the_results": {"notes": ["By Löwdin's projections, Ge1's p orbital along the axis of Vzz holds 0.93 electrons, and the two across it 0.90 each on average; Ge2's p orbital along the axis of Vzz holds 0.89 electrons, and the two across it 0.94 each on average; Ge3's p orbital along the axis of Vzz holds 0.92 electrons, and the two across it 0.95 each on average. These counts move charge from anions to cations, so they compare only between sites with like neighbours, and to about 0.03 electron. In our tests an imbalance of under 0.2 electron followed the gradient poorly.", "At Sr1, Sr2, Rh1, Rh2, Rh3 and Rh4, a coarser mesh of k-points may change the gradient by up to a quarter, or by 0.04 × 10²¹ V/m² where it is small.", "Where the asymmetry is near 1, Vzz's sign and axis say little."]}, "run_times": {"this_property": ["r²SCAN single point with electric field gradients, 2 runs (21 atoms): 37 s (784 k-points) and 37 s (325 k-points) on 16 vCPUs.", "r²SCAN single point (21 atoms, 325 k-points): 45 s on 16 vCPUs (Intel Xeon).", "Together these used 32 vCPU-minutes."]}}